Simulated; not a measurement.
{"formula": "MoSeS", "space_group": "P-3m1", "property": "point defect", "of": {"defect": "Nb on Mo's site"}, "method": {"name": "HSE06 supercell at one k-point, with the atoms held where r²SCAN+rVV10 left them after a search in PBEsol, and corrected for its size", "program": "VASP 6.6.1, with our DFT code for the band gap and the permittivities, and pydefect 0.10.1 for the correction", "known_error": "Only two deep acceptors' levels were checked, which were 0.06 and 0.13 eV deeper than measured."}, "notes": ["Charges from +1 to −1 were calculated, in a supercell of 54 atoms whose images lie 9.7 Å apart. There, at one mean-value k-point, away from Γ, VASP relaxed ten defect structures with PBEsol, and then, with r²SCAN+rVV10, the best at each charge that the defect held. A relaxation stops, often at its first step in the second functional, once it is predicted to gain under 4 meV more in the first or 8 meV in the second, and that gain is counted. One that runs out of steps may have up to 50 meV left. The size correction (after Kumagai and Oba) uses a static permittivity of 6.1 to 15.8 by axis.", "Where Nb has a partly filled d or f shell, its levels are less sure, since its structures and spins come from semilocal functionals, and a hybrid too can misplace such a shell.", "Each charge's spin was chosen at a k-point that splits degenerate levels, and in PBEsol unless another came close there, so a higher one may be the true one. Only the nearest neighbours are listed, so longer bonds may be left out."], "caution": "Some of these results are doubtful; see the notes after them.", "structure": {"cell": {"a": 3.241, "c": 12.871}, "sites": [["Mo", "2c", 0, 0, 0.2375], ["Se", "2d", "1/3", "2/3", 0.3688], ["S", "2d", "1/3", "2/3", 0.1193]], "relaxed_in": "r²SCAN+rVV10", "starting_structure": "a calculated one from the Materials Project"}, "values": {"host_band_gap_eV": 1.29, "stable_charges": [0, -1], "transition_levels": [{"charges": "0/-1", "above_valence_band_eV": null, "below_conduction_band_eV": null}]}, "ground_state": {"method": "r²SCAN+rVV10", "program": "our DFT code", "energy_above_hull_meV_per_atom": 16, "magnetic_order": "none"}, "notes_on_the_results": {"notes": ["VASP then ran HSE06 on two of the defect's structures and on the perfect cell, with the atoms held. Those are the states that were stable in r²SCAN or might become so, with any other spin that lay lowest in PBEsol but that neither of the two could hold, and the hybrid hasn't tested any other charge. The valence-band top is the perfect cell's highest level, moved by r²SCAN's step from its k-point to the true top, and the gap of 1.3 eV is HSE06's by our DFT code.", "A carrier is widely spread in the hybrid. In so small a cell its exchange with itself and the size correction then make its level too deep, so that isn't settled. In our tests such acceptors came out 0.15 to 0.35 eV deeper than measured.", "As the Fermi level rises through the gap, the defect's charge goes from 0 to −1. (0/−1) isn't settled, and came out 0.24 eV above the valence-band top and 1.05 eV below the conduction-band bottom. No positive state was found to be stable in the gap.", "Counting from the valence-band top, the study from r²SCAN+rVV10's energies, in the same gap, has (0/−1) shallow, about 0.097 eV from the valence-band top by a hydrogen-like model.", "At a charge of 0, with one unpaired electron and 52% of the atoms' spin on seven Mo and one Nb, it has 3 S at 2.45 Å and 3 Se at 2.57 Å, where Mo had 3 S at 2.41 Å and 3 Se at 2.52 Å. At a charge of −1, it has 3 S at 2.46 Å and 3 Se at 2.57 Å, where Mo had 3 S at 2.41 Å and 3 Se at 2.52 Å.", "At a charge of 0 a carrier has a wide orbital, which in so small a cell gains up to 0.12 eV too much by exchange with itself, so it may be bound that much less.", "The remaining notes are on the crystal's structure and ground state.", "At its size, the gap in r²SCAN+rVV10 is typically 20 to 40% too narrow, by our tests, and can be under half the real one."]}, "run_times": {"this_property": ["Our DFT code, r²SCAN single point, 2 runs (6 atoms): 4 s (98 k-points) and 16 s (432 k-points) on 4 vCPUs.", "Our DFT code, r²SCAN single point with band energies, 4 runs (6 atoms, 225 k-points): from 3 s (bands at 21 k-points) to 8 s (bands at 31 k-points) on 4 vCPUs, summing to 25 s.", "Our DFT code, HSE06 single point with band energies (6 atoms, 225 k-points, bands at 3 k-points): 1.7 min on 16 vCPUs (Intel Xeon).", "Our DFT code, HSE06 single point (6 atoms, 225 k-points): 18 s on 16 vCPUs (AMD EPYC).", "Our DFT code, r²SCAN DFPT Γ-point phonons, permittivity and Born charges with their ground state (6 atoms, 225 k-points, further k-points of its own for the field's response): 49 s on 4 vCPUs (Intel Xeon 6975P-C).", "pydefect, finite-size charge corrections, 10 runs: 2 to 3 s each on 4 vCPUs (AMD EPYC), summing to 25 s.", "Its runs, timed or not, include those on the perfect crystal, and the semilocal search for the defect's structures."]}}